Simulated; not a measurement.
{"formula": "Sc3CoGa3", "space_group": "C2/m", "property": "relaxed structure and formation energy", "method": {"name": "r²SCAN", "program": "dft", "known_error": "On magnetic metals in our tests, it missed measured formation enthalpies by 0.08 eV per atom and volumes by 2% on average. Its competing phases and elements may have used any of our builds. Put on one zero, their energies agreed within 0.13 meV per atom in nine of ten, but about one magnetic run in fifty ended in another state."}, "notes": ["A learned potential took the relaxation's first steps, and DFT finished it. No distortion of lower symmetry was looked for, except any that an order of spins or orbitals brings, so the crystal may be unstable against one.", "The hull is built from a list of measured and predicted phases of these elements, in the same method. Most of those were relaxed by a learned potential and then loosely by DFT, which in a few left the potential's cell as it was.", "In our tests the cohesive energies of 22 transition metals missed by 0.4 eV per atom on average, and a compound carries its elements' errors in proportion.", "The states at the Fermi level are averaged over about 0.1 eV.", "A label such as Sc1 counts that element's sites, in the structure's order.", "The formation energy is relative to hcp Sc (ferromagnetic in r²SCAN, unlike the real metal; the moments lower that metal by about 40 meV per Sc atom), ferromagnetic fcc Co (lower in r²SCAN than its usual form) and α-Ga.", "Our list of phases has no other structure of this formula, so none was compared.", "r²SCAN puts the magnetic metals Cr, Fe and Co too low in energy beside many of their compounds, so one that has been made can seem unstable, most of all where that element is among its competing phases. In our tests, the formation energies of CoSb, Co₂P, Zr₂Co, HfCo₂, FeGe, FeSi and Cr₃Si lay about 0.1 to 0.2 eV per atom above measured ones, but those of Pt's alloys with Cr or Fe (CrPt₃, FePt, FePt₃ and Fe₃Pt) lay about as far below.", "r²SCAN can give a metal moments that are too large, or that the real one lacks, and can choose the wrong order."], "caution": "Some of these results are doubtful; see the notes after them.", "values": {"formation_energy_eV_per_atom": -0.584, "energy_above_hull_meV_per_atom": 28, "cohesive_energy_eV_per_atom": 4.2, "band_gap_eV": 0.0, "states_at_fermi_level_per_eV_per_atom": 0.5, "unenhanced_sommerfeld_coefficient_mJ_per_K2_per_mol_of_atoms": 1.18, "density_g_per_cm3": 5.24, "volume_Å3_per_atom": 18.26, "magnetic_order": "antiferromagnetic", "kind_of_order_is_decided_in_this_method": true, "net_moment_μB_per_formula_unit": 0.0, "dimensions_of_bonding": 3, "is_polar": false, "nearest_neighbours_Å": {"Co–Ga": 2.34, "Ga–Ga": 2.52, "Sc–Ga": 2.79}, "neighbours": {"Sc1": "7 Ga at 2.82 to 3.09 Å, 4 Co (2 at 2.83, 1 at 2.90 and 1 at 3.09 Å) and 4 Sc (1 at 3.36, 1 at 3.38 and 2 at 3.61 Å)", "Sc2": "7 Ga at 2.85 to 2.98 Å and 6 Sc at 3.35 to 3.63 Å", "Sc3": "6 Ga at 2.79 to 2.94 Å, 2 Co at 3.08 Å and 6 Sc at 3.35 to 3.62 Å", "Co": "4 Ga (2 at 2.34, 1 at 2.44 and 1 at 2.48 Å) and 6 Sc at 2.83 to 3.09 Å", "Ga1": "3 Co (2 at 2.34 and 1 at 2.44 Å), 1 Ga at 2.61 Å and 6 Sc at 2.79 to 3.09 Å", "Ga2": "2 Ga at 2.52 and 2.54 Å (102° apart) and 7 Sc (1 at 2.85, 4 at 2.86 and 2 at 2.98 Å)", "Ga3": "1 Co at 2.48 Å, 1 Ga at 2.54 Å and 7 Sc (2 at 2.82, 4 at 2.92 and 1 at 2.94 Å)"}, "shortest_distances_of_other_pairs_Å": {"Co–Co": 3.17}, "lowest_mixture_of_other_formulas": [{"formula": "ScGa", "space_group": "Cmcm", "share_of_atoms": 0.571, "formation_energy_eV_per_atom": -0.683, "structure_is_from": "the Materials Project"}, {"formula": "Sc2Co3Ga", "space_group": "P6_3/mmc", "share_of_atoms": 0.245, "formation_energy_eV_per_atom": -0.416, "structure_is_from": "OQMD"}, {"formula": "Sc3CoGa5", "space_group": "P-62m", "share_of_atoms": 0.184, "formation_energy_eV_per_atom": -0.651, "structure_is_by_analogy": true}], "energy_above_that_mixture_meV_per_atom": 28}, "structure": {"cell": {"a": 10.08, "b": 4.053, "c": 13.324, "beta": 110.1}, "sites": [["Sc", "4i", 0.0374, 0, 0.3856], ["Sc", "4i", 0.1007, 0, 0.9218], ["Sc", "4i", 0.2412, 0, 0.2318], ["Co", "4i", 0.2586, 0, 0.5937], ["Ga", "4i", 0.3631, 0, 0.4538], ["Ga", "4i", 0.3844, 0, 0.9233], ["Ga", "4i", 0.4646, 0, 0.7623]], "relaxed_in": "r²SCAN", "before_relaxation": {"source": "a calculated one from the Alexandria database", "space_group": "C2/m", "cell": {"a": 10.287, "b": 3.728, "c": 13.989, "beta": 107.65}, "sites": [["Sc", "4i", 0.0274, 0, 0.3827], ["Sc", "4i", 0.1142, 0, 0.9226], ["Sc", "4i", 0.2389, 0, 0.2423], ["Co", "4i", 0.2734, 0, 0.6209], ["Ga", "4i", 0.354, 0, 0.4628], ["Ga", "4i", 0.389, 0, 0.9237], ["Ga", "4i", 0.4812, 0, 0.7703]]}}, "notes_on_the_results": {"notes": ["In its magnetic order, a distortion shifts atoms by up to 0.02 Å, which is averaged out in the structure that is given."]}, "run_times": {"relaxation_and_ground_state": ["The learned potential PET-OMat, first guess at the structure, which DFT may not use (14 atoms): 13 s on 4 vCPUs (AMD EPYC).", "r²SCAN single point (14 atoms, 54 k-points, spin-polarised): 36 s on 4 vCPUs (AMD EPYC).", "r²SCAN single point, 26 runs: from 10 s (14 atoms, 200 k-points, light settings) to 92 s (28 atoms, 108 k-points, spin-polarised, light settings) on 16 vCPUs, summing to 21 min.", "r²SCAN relaxation, 3 runs (spin-polarised): from 27 s (14 atoms, 144 k-points, 3 steps) to 3.0 min (14 atoms, 192 k-points, 15 steps) on 16 vCPUs (AMD EPYC), summing to 4.6 min.", "r²SCAN single point with band energies (28 atoms, 180 k-points, bands at 274 k-points, spin-polarised): 3.6 min on 16 vCPUs (AMD EPYC).", "Together these used 7.8 vCPU-hours."]}}